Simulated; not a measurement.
{"formula": "Sr2FeSbO6", "space_group": "C2/m", "property": "dielectric response", "method": {"name": "r²SCAN+U (U = 2.5 eV on Fe) finite displacements for the vibrations and the Born charges, by forces and Berry phases, and HSE06 perturbation theory for the electronic permittivity, at 0 K, in its magnetic order and averaged over that order's domains", "program": "dft", "known_error": "In our tests of this method on magnetic insulators in which HSE06 gave a value, most of them with a U, the electronic permittivity was typically 5% from the measured one (12 crystals, whose mean errors reached 10%), and the static one typically 7% (15, many measured at room temperature, whose mean errors reached 21%)."}, "notes": ["Perturbation theory here doesn't take r²SCAN with spin, so the electronic permittivity is HSE06's, on the same structure.", "The indices and the reflectance, at normal incidence, hold well below the gap and above the vibrations, and the polarisability is by Clausius and Mossotti's relation. A single permittivity is a mean over directions, and the single index and the reflectance follow from the mean electronic permittivity. The principal indices are listed lowest first, and the birefringence is their spread.", "Tensors have x along a and y in the plane of a and b, and a Born tensor is that of the atom at its site's listed position, with a row for each direction of the field. An element's sites are numbered in the structure's order.", "The listed frequencies are harmonic, at Γ and transverse, with each degenerate set given once. Stability away from Γ wasn't calculated.", "The values leave out spin–orbit coupling.", "The remaining notes are on the crystal's structure and ground state.", "In our tests on oxides, the gap in r²SCAN with a U missed measured ones by 0.5 eV on average, and was about as often too wide as too narrow.", "r²SCAN+U can choose the wrong magnetic order, or give one to a crystal that really has none."], "caution": "The crystal's structure or ground state is in some doubt; see the notes after the results.", "values": {"static_permittivity": 21.6, "electronic_permittivity": 4.26, "ionic_permittivity": 17.4, "refractive_index": 2.06, "principal_refractive_indices": [2.059, 2.062, 2.073], "birefringence": 0.014, "reflectance_below_the_gap": 0.121, "electronic_polarisability_Å3_per_formula_unit": 15.5, "static_permittivity_tensor": [[20.6, 0, 1.2], [0, 24.1, 0], [1.2, 0, 20.1]], "electronic_permittivity_tensor": [[4.26, 0, -0.03], [0, 4.25, 0], [-0.03, 0, 4.28]], "born_charges_e": [{"site": "Sr", "mean": 2.52, "tensor": [[2.51, 0, -0.05], [0, 2.51, 0], [-0.05, 0, 2.54]]}, {"site": "Fe", "mean": 4.28, "tensor": [[4.27, 0, -0.26], [0, 4.24, 0], [0.24, 0, 4.32]]}, {"site": "Sb", "mean": 5.33, "tensor": [[5.36, 0, 0.35], [0, 5.3, 0], [-0.36, 0, 5.32]]}, {"site": "O1", "mean": -2.44, "tensor": [[-3.06, 0, -0.79], [0, -1.81, 0], [-0.77, 0, -2.46]]}, {"site": "O2", "mean": -2.44, "tensor": [[-2.13, 0.49, 0.4], [0.51, -2.73, -0.73], [0.44, -0.7, -2.45]]}], "infrared_active_frequencies_cm-1": [137, 146, 164, 238, 252, 254, 256, 264, 298, 330, 336, 343, 618, 625, 633], "permittivity_that_each_adds": [3.17, 2.19, 1.14, 0.67, 2.86, 1.96, 2.84, 0.2, 0.05, 0.23, 0.35, 0.57, 0.4, 0.38, 0.35], "other_optical_frequencies_cm-1": [49, 58, 136, 139, 142, 181, 391, 400, 413, 519, 522, 763], "highest_polar_longitudinal_frequency_cm-1": 752}, "structure": {"cell": {"a": 9.705, "b": 5.601, "c": 5.637, "beta": 125.49}, "sites": [["Sr", "4i", 0.2501, 0, 0.7476], ["Fe", "2a", 0, 0, 0], ["Sb", "2d", 0, 0.5, 0.5], ["O", "4i", 0.2522, 0, 0.2009], ["O", "8j", 0.0269, 0.2519, 0.2795]], "relaxed_in": "r²SCAN+U (U = 2.5 eV on Fe)", "starting_structure": "a calculated one from the Materials Project"}, "ground_state": {"method": "r²SCAN+U", "program": "dft", "energy_above_hull_meV_per_atom": 0, "magnetic_order": "antiferromagnetic"}, "notes_on_the_results": {"notes": ["Of the 17.4 that the ions add to the mean permittivity, 3.17 comes from the vibration at 137 cm⁻¹ (kinetic energy 58% Sr, 25% O and 14% Sb), 2.86 from that at 252 cm⁻¹ (56% Fe and 40% O) and 2.84 from that at 256 cm⁻¹ (54% Fe and 43% O). The polar vibrations' mean frequency, weighted by what each adds and taken over inverse squares, is 194 cm⁻¹.", "The lowest optical vibration's kinetic energy is 100% O, and the highest one's 100% O.", "The structure's symmetry forbids piezoelectricity.", "For comparison, the crystal was relaxed again and calculated wholly in PBEsol, with a U of 3.5 eV on Fe. Its volume there is 0.5% smaller. Its gap on the k-mesh is then 1.78 eV. That gives a mean electronic permittivity of 5.33 and a static one of 25.0, with the lowest vibration at 63 cm⁻¹. That relaxation, and any run in PBEsol with phonons or Berry phases, count in this record's times, but not in its values.", "The remaining notes are on the crystal's structure and ground state.", "In its magnetic order, a distortion shifts atoms by up to 0.01 Å, which is averaged out in the structure that is given."]}, "run_times": {"this_property": ["r²SCAN+U finite-difference Γ-point phonons with their ground state (20 atoms, 64 k-points, spin-polarised): 11 min on 16 vCPUs (Intel Xeon).", "r²SCAN+U single point with Berry-phase polarisation, 31 runs (20 atoms, 100 k-points, spin-polarised): 23 to 66 s each on 16 vCPUs (Intel Xeon), summing to 25 min.", "HSE06 single point (20 atoms, 24 k-points, spin-polarised): 54 s on 16 vCPUs (Intel Xeon).", "HSE06 DFPT permittivity and Born charges with their ground state (20 atoms, 24 k-points, further k-points of its own for the field's response, spin-polarised): 6.7 min on 32 vCPUs (Intel Xeon).", "PBEsol+U single point (20 atoms, 36 k-points, spin-polarised): 16 s on 4 vCPUs (AMD EPYC).", "PBEsol+U single point (20 atoms, 150 k-points, spin-polarised): 16 s on 16 vCPUs (AMD EPYC).", "PBEsol+U relaxation (20 atoms, 36 k-points, spin-polarised, 6 steps): 14 s on 16 vCPUs (AMD EPYC).", "PBEsol+U single point with band energies, 2 runs (20 atoms, 150 k-points, spin-polarised): 21 s (bands at 52 k-points) and 35 s (bands at 143 k-points) on 16 vCPUs (AMD EPYC).", "PBEsol+U DFPT Γ-point phonons, permittivity and Born charges with their ground state (20 atoms, 64 k-points, further k-points of its own for the field's response, spin-polarised): 3.4 min on 16 vCPUs (Intel Xeon).", "Together these used 15 vCPU-hours."]}}